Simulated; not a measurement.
{"formula": "Mg4ReN5", "space_group": "I4", "property": "spin–orbit splittings at the band edges", "method": {"name": "r²SCAN with spin–orbit coupling", "program": "dft", "known_error": "In our tests on 11 semiconductors with no atom heavier than tellurium, r²SCAN's split-off energies were typically 5% under the measured ones (in Carrier and Wei, arXiv:cond-mat/0403409), while its gaps are usually too narrow, and its spin splittings have had only one test against measurement (Sakano et al., arXiv:1205.3005)."}, "notes": ["The bands, and so the gap, were made self-consistent with spin–orbit coupling, with no atom moved.", "Coordinates of k are in the reciprocal axes of the conventional cell.", "The remaining notes are on the crystal's structure and ground state.", "The gap in r²SCAN is typically 20 to 30% too narrow, by our tests."], "caution": "The crystal's structure or ground state is in some doubt; see the notes after the results.", "structure": {"cell": {"a": 6.733, "c": 4.515}, "sites": [["Mg", "8c", 0.0996, 0.3056, 0], ["Re", "2a", 0, 0, 0.4442], ["N", "2a", 0, 0, 0.0445], ["N", "8c", 0.0902, 0.2751, 0.5151]], "relaxed_in": "r²SCAN", "starting_structure": "a calculated one from the Alexandria database"}, "values": {"r²SCAN_gap_without_the_coupling_eV": 1.51, "r²SCAN_gap_with_the_coupling_eV": 1.48, "valence_top_at": "near k = (0.54, 0.12, 0)", "conduction_bottom_at": "near k = (0.75, 0, 0)", "valence_spin_splitting_meV": 5, "conduction_spin_splitting_meV": 140}, "ground_state": {"method": "r²SCAN", "program": "dft", "energy_above_hull_meV_per_atom": 52, "magnetic_order": "none"}, "notes_on_the_results": {"notes": ["Without the coupling, neither edge is a threefold level that lies clear of the other bands, so no split-off energy is given.", "Spins at the valence edge: the band's two branches lie 4.7 meV apart. The edge is a valley away from the k-points at which time reversal makes them meet, so it has no linear coefficient. Of such points the band comes nearest to the edge at Γ, 147 meV lower, near which its branches part by 2αk, with α of 0.47 eV Å along [0 0 1] and 0.15 across it.", "Spins at the conduction edge: the band's two branches lie 138 meV apart. The edge is a valley away from the k-points at which time reversal makes them meet, so it has no linear coefficient. Of such points the band comes nearest to the edge at the zone-boundary point k = (1, 0, 0), 22 meV higher, near which its branches part by 2αk, with α of 0.41 eV Å across [0 0 1] and next to nothing along it.", "The remaining notes are on the crystal's structure and ground state.", "The crystal lies 52 meV per atom above another structure of this formula, one from our own calculations in space group P-1."]}, "run_times": {"this_property": ["r²SCAN+SOC single point with band energies (10 atoms, 96 k-points, with a search for the band edges over many further k-points): 18 s on 16 vCPUs (Intel Xeon)."]}}